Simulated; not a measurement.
{"formula": "ScSiSe3", "space_group": "R-3", "property": "point defect", "of": {"defect": "Si vacancy"}, "method": {"name": "r²SCAN+rVV10 supercell at one k-point, searched from several starting structures in PBEsol, corrected for its size, and set against HSE06's band edges", "program": "VASP 6.6.1, with our DFT code for the band edges and the permittivity, and pydefect 0.10.1 for the correction", "known_error": "This sort of defect wasn't checked systematically, but donors' levels deeper than 0.1 eV were 0.4 eV from measured ones on average, and anion vacancies' 0.6 eV; formation energies were 0.5 eV off for Schottky and Frenkel pairs, nearly all in halides, and a like calculation of neutral oxygen vacancies was 0.8 eV off."}, "notes": ["Charges from +4 to −2 were calculated, in a supercell of 50 atoms whose images lie 10.0 Å apart. There, at one mean-value k-point, away from Γ, VASP relaxed 21 defect structures with PBEsol, and then, with r²SCAN+rVV10, the best at each charge that the defect held. A relaxation stops, often at its first step in the second functional, once it is predicted to gain under 4 meV more in the first or 8 meV in the second, and that gain is counted. One that runs out of steps may have up to 50 meV left. The size correction (after Kumagai and Oba) uses a static permittivity of 5.7 to 14.7 by axis.", "The remaining notes are on the crystal's structure and ground state.", "The gap in r²SCAN+rVV10 is typically 20 to 30% too narrow, by our tests."], "caution": "Some of these results are doubtful; see the notes after them.", "structure": {"cell": {"a": 6.492, "c": 19.977}, "sites": [["Sc", "6c", 0, 0, 0.1664], ["Si", "6c", 0, 0, 0.4437], ["Se", "18f", -0.0004, 0.34, 0.5857]], "relaxed_in": "r²SCAN+rVV10", "starting_structure": "a guess, made by putting other elements into another crystal's structure, and relaxing or resizing it with learned potentials"}, "values": {"stable_charges": null, "transition_levels": null, "formation_energy_with_fermi_level_at_valence_band_top_eV": null, "formation_energy_with_fermi_level_in_mid_gap_eV": null}, "ground_state": {"method": "r²SCAN+rVV10", "program": "our DFT code", "energy_above_hull_meV_per_atom": 0, "magnetic_order": "none"}, "notes_on_the_results": {"notes": ["The band edges are HSE06's, by our DFT code, 2.0 eV apart. Aligned by the mean electrostatic potential, HSE06's valence-band top lies 0.28 eV below r²SCAN+rVV10's, and its conduction-band bottom 0.29 eV above r²SCAN+rVV10's, whose gap is 1.47 eV with the supercell's settings. Unless it is said below, a deep level stays put while those edges move, so its depth changes by that edge's shift.", "The defect's levels aren't settled, since at a charge of +4 the whole cell rearranged. Started from the same rearrangement, the perfect supercell gains nothing that matters in PBEsol, so the rearrangement is the defect's own, and reaches too far for this cell.", "The study goes on without counting those runs of the defect, so none of the numbers below is settled. That leaves no calculated state at a charge of +4, though one there may be stable. It may lie far lower, so any formation energy below may be far too high, and any charge beyond those that were calculated is a guess. As the Fermi level rises through the gap, the defect's charge goes from +2 to 0, then −2. (+2/0) lies 0.09 eV above the valence-band top and 1.94 eV below the conduction-band bottom. It takes more than one electron at once (negative U), and there the charge +1 lies 0.54 eV higher. (0/−2) lies 0.99 eV above the valence-band top and 1.04 eV below the conduction-band bottom. It takes more than one electron at once, but there the charge −1 lies 0.08 eV higher, so near that a negative U isn't shown.", "At a charge of 0, its nearest Si (at first 2.25 Å away) moves about 0.45 Å inwards, and its 3 nearest Se (at first 2.29 Å away) move by up to 0.9 Å outwards and 0.6 Å inwards, and 4 atoms have between them formed 1 Se–Si bond of 2.29 Å and 1 Se–Se bond of 2.71 Å. At a charge of +2, one Se atom nearby moves 2.2 Å, into the empty site, and then has 3 Se at 2.38 to 2.87 Å, and 5 atoms have between them formed 1 Se–Si bond of 2.37 Å and 3 Se–Se bonds of 2.38 to 2.87 Å. At a charge of −2, one Si atom nearby moves 1.1 Å, to lie between two empty sites, and then has 6 Se at 2.48 to 2.51 Å.", "Formation energy, not settled: 2.60 eV with the Fermi level in mid-gap (2.46 eV at the valence-band top and 0.57 eV at the conduction-band bottom), under the conditions of growth that favour the defect most, with a chemical potential, counted from the element at 0 K, of −0.02 eV for Si, in equilibrium with solid Sc₂Se₃ from the Materials Project and solid SiSe₂ (structure by analogy). Under the conditions that favour it least, it costs 0.02 eV more.", "At a charge of −1 the defect can capture a hole from the valence-band top, which frees 1.07 eV. Its luminescence isn't settled, since its levels aren't, so these numbers are only for information. The atoms then move, by 9.4 amu^½ Å in mass-weighted distance, and give 0.55 eV to phonons, so the emission peaks at 0.52 eV. Of that relaxation, 0.07 eV is the correction for the cell's size, mostly for the ions' polarisation beyond it. The motion and its forces are only those within the cell. By the forces that set off that motion, the phonons' mean energy is 13 meV, and so the Huang–Rhys factor is 43. That makes the band 0.20 eV wide at half its height in the cold, and 0.40 eV at 300 K. The two states' parabolas cross 0.12 eV up, which is the classical barrier to capture without light. Any error in HSE06's gap passes into these energies. This capture is at the level (0/−1), 1.07 eV above the valence-band top and 0.96 eV below the conduction-band bottom. That isn't among the levels above, since the state at a charge of −1 misses being stable by 0.08 eV where it comes nearest. In that state, with one unpaired electron and 76% of the atoms' spin on three Se, its nearest Si (at first 2.25 Å away) moves about 0.4 Å inwards, and its 3 nearest Se (at first 2.29 Å away) move by up to 0.2 Å outwards and 0.6 Å inwards, and one Se and one Si have formed a bond of 2.32 Å.", "At a charge of +4 at least one starting structure didn't settle, or rearranged the whole cell, and is left out. That near the valence-band top, and at so high a charge, (+2/0) may not lie in the gap at all, given the error of the correction for the cell's size.", "These further numbers aren't settled. A state at a charge of +4 isn't counted, since the whole cell rearranged. If it is counted, then by r²SCAN+rVV10's own states, at +4, +3, +2, +1, 0, −1 and −2, the uncounted state at a charge of +4 misses being stable by 0.19 eV.", "At a charge of +2 it has in effect become Se on Si's site beside a vacancy of Se. No barrier to that change was calculated, so a plain vacancy may persist, with other levels. Only the nearest neighbours are listed, so longer bonds may be left out."]}, "run_times": {"this_property": ["Our DFT code, r²SCAN single point, 2 runs (10 atoms): 7 s (50 k-points) and 13 s (196 k-points) on 4 vCPUs (AMD EPYC).", "Our DFT code, r²SCAN single point with band energies, 4 runs (10 atoms): from 7 s (98 k-points, bands at 4 k-points) to 16 s (50 k-points, bands at 65 k-points) on 4 vCPUs (AMD EPYC), summing to 48 s.", "Our DFT code, HSE06 single point with band energies (10 atoms, 81 k-points, bands at 3 k-points): 13 min on 16 vCPUs (AMD EPYC).", "Our DFT code, r²SCAN DFPT Γ-point phonons, permittivity and Born charges with their ground state (10 atoms, 81 k-points, further k-points of its own for the field's response): 57 s on 16 vCPUs (AMD EPYC).", "pydefect, finite-size charge corrections, 24 runs: 2 to 3 s each on 4 vCPUs, summing to 52 s.", "Its runs, timed or not, include those on the perfect crystal, and any on an element, but not those behind its hull of competing phases."]}}